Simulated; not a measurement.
{"formula": "NaAgPtF6", "space_group": "P-31c", "property": "refractive index and optical absorption", "method": {"name": "r²SCAN by independent particles, moved to HSE06's gap, without excitons, local fields, phonons or spin–orbit coupling", "program": "dft", "known_error": "In our tests on 54 crystals with direct gaps over 1.2 eV, it missed the refractive index measured below the gap by 3% on average, while Abbe numbers were about a quarter too high, and absorption near the edge was often only half the measured."}, "notes": ["If p, d or f levels of Pt form a band edge, spin–orbit coupling mixes them, which can brighten a weak or forbidden transition, though not one that parity forbids.", "If this gap lies between the filled and the empty d levels of Pt, excitations within that shell can absorb light far below it.", "The onsets share the error of HSE06's gap. We have no test on such crystals, and in our tests on nine compounds of Pd, Pt or Ir without moments, none an oxide, fluoride or chloride, HSE06 missed the measured gap by 0.3 eV on average, either way.", "Coordinates of k are in the reciprocal axes of the conventional cell.", "The remaining notes are on the crystal's structure and ground state.", "r²SCAN puts Cu's and Ag's filled d levels too high, so such a compound's gap is typically 1 to 2 eV too narrow, and can close."], "structure": {"cell": {"a": 5.687, "c": 9.426}, "sites": [["Na", "2c", "1/3", "2/3", 0.25], ["Ag", "2b", 0, 0, 0], ["Pt", "2d", "2/3", "1/3", 0.25], ["F", "12i", 0.0449, 0.3818, 0.6358]], "relaxed_in": "r²SCAN", "starting_structure": "a calculated one from the Alexandria database"}, "values": {"refractive_index_at_long_wavelengths": 1.72, "electronic_permittivity": 2.95, "refractive_index_at_589_nm": 1.78, "refractive_index_at_589_nm_by_polarisation": {"across c": 1.78, "along c": 1.77}, "birefringence_at_long_wavelengths": 0.017, "birefringence_at_589_nm": 0.014, "abbe_number": 14, "onset_of_direct_absorption_at_1_per_μm_eV": 3.74, "onset_above_band_gap_eV": 0.17, "onset_of_direct_absorption_at_10_per_μm_eV": 3.81, "direct_absorption_at_589_nm_per_μm": 0, "efficiency_of_an_ideal_solar_cell_0.5_μm_thick_by_direct_absorption_percent": 0.5}, "ground_state": {"method": "r²SCAN", "program": "dft", "energy_above_hull_meV_per_atom": 10, "magnetic_order": "none"}, "notes_on_the_results": {"notes": ["Every transition is moved up by 1.46 eV, which makes the least direct gap 3.64 eV, as in HSE06. The band gap in HSE06 is 3.57 eV, and without phonons nothing is absorbed between the two.", "The transition across r²SCAN's least direct gap, at a point near k = (0.62, −0.3, 0.35), is forbidden or nearly so: its Kane energy 2|p|²/m is under 0.01 eV. No transition at that point up to 3.0 eV higher has a mean Kane energy of 1 eV.", "The polarisations' onsets lie close together: their spread, from where one reaches 1 per μm to where all do, is 0.02 eV.", "Up to 11 eV, the mean ε₂, smoothed by 0.1 eV, has 5 peaks, of which the lowest in energy and the most prominent are 4.8 at 4.0 eV, 1.6 at 4.8 eV, 2.8 at 7.9 eV and 8.7 at 8.9 eV."]}, "run_times": {"this_property": ["HSE06 single point with band energies (18 atoms, 48 k-points, bands at 5 k-points): 18 s on 16 vCPUs (AMD EPYC).", "r²SCAN single point with independent-particle optics (18 atoms, 75 k-points, 154 bands, k·p interpolation between the k-points): 81 s on 4 vCPUs (Intel Xeon).", "r²SCAN single point with independent-particle optics (18 atoms, 75 k-points, 1 k-point for the optics, 37 empty bands): 21 s on 4 vCPUs (Intel Xeon).", "Together these used 12 vCPU-minutes."]}}